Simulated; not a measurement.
{"formula": "Sm2O3", "space_group": "C2/m", "property": "relaxed structure and ground state", "method": {"name": "vdW-DF-cx", "program": "VASP 6.6.1", "in_general": "The crystal is relaxed with density functional theory in VASP, a plane-wave PAW code, using vdW-DF-cx, a nonlocal van der Waals functional, with spin. DFT starts from a learned potential's guess (PET-MAD or PET-OMat) where that lies near the starting structure, and from the starting structure too where the guess goes far. A few collinear magnetic orders are tried wherever a moment survives, and the relaxation keeps the starting symmetry unless such an order lowers it. All this is at 0 K, for perfectly ordered crystals, without zero-point energy, spin–orbit coupling or a Hubbard U. VASP gives the energies, forces and stresses, and our own optimiser moves the atoms and the cell, with the stress corrected for the finite cutoff.", "caveats": ["Holding 4f in the core can leave false steps in formation energy against La and Lu, which keep it in the valence. We haven't measured them in vdW-DF-cx. A frozen 4f shell overstates the lanthanides' contraction. In our r²SCAN tests against measured cells, insulators' volumes were typically 2% too large with Pr or Nd and 1 to 2% too small with Dy to Tm, against 0.5% too large with Y, La or Lu.", "Our PAW files hold the 4f electrons of Sm in the core, as those of a trivalent ion, so its 4f moments and levels are left out unless a method treats that shell by name."]}, "notes": ["Sm is calculated as trivalent, with its 4f electrons held in the core, so their moment and levels are left out.", "Holding 4f in the core can leave false steps in formation energy against La and Lu, which keep it in the valence. We haven't measured them in vdW-DF-cx. A frozen 4f shell overstates the lanthanides' contraction. In our r²SCAN tests against measured cells, insulators' volumes were typically 2% too large with Pr or Nd and 1 to 2% too small with Dy to Tm, against 0.5% too large with Y, La or Lu."], "structure": {"cell": {"a": 14.129, "b": 3.605, "c": 8.826, "beta": 99.74}, "sites": [["Sm", "4i", 0.135, 0, 0.4876], ["Sm", "4i", 0.1897, 0, 0.1375], ["Sm", "4i", 0.466, 0, 0.1885], ["O", "2a", 0, 0, 0], ["O", "4i", 0.0264, 0, 0.6553], ["O", "4i", 0.2967, 0, 0.3732], ["O", "4i", 0.3248, 0, 0.0276], ["O", "4i", 0.3707, 0, 0.7144]], "relaxed_in": "vdW-DF-cx", "starting_structure": "a measured one from the Crystallography Open Database", "before_relaxation": {"space_group": "C2/m", "cell": {"a": 14.197, "b": 3.627, "c": 8.856, "beta": 99.99}, "sites": [["Sm", "4i", 0.1346, 0, 0.49], ["Sm", "4i", 0.19, 0, 0.1378], ["Sm", "4i", 0.4663, 0, 0.1879], ["O", "2a", 0, 0, 0], ["O", "4i", 0.0259, 0, 0.6562], ["O", "4i", 0.2984, 0, 0.3738], ["O", "4i", 0.325, 0, 0.0265], ["O", "4i", 0.3711, 0, 0.7136]]}}, "values": {"volume_Å3_per_atom": 14.77, "density_g_per_cm3": 7.84, "formation_energy_eV_per_atom": -3.543, "band_gap_eV": 3.78, "least_direct_gap_eV": 3.91, "magnetic_order_without_4f_moments": "none"}, "measured": ["Measured at an unlisted temperature: a = 14.197 Å, b = 3.627 Å, c = 8.856 Å and β = 99.99° (Schleid and Meyer, Journal of the Less-Common Metals 149, 73, 1989; COD 1530724). The relaxed volume is 1.3% smaller. In the measured cell, the relaxed fractional coordinates put every atom within 0.03 Å of its measured place."], "notes_on_the_results": {"notes": ["Relaxed Sm₂O₃: space group C2/m, 15 atoms in the primitive cell, 14.77 Å³ per atom, 7.84 g/cm³", "Neighbours: Sm1 and Sm2 have 7 O at 2.28 to 2.75 Å. Sm3 has 7 O (6 at 2.25 to 2.55 and 1 at 3.11 Å). O1 has 6 Sm (4 at 2.55 and 2 at 2.75 Å). O2 has 4 Sm (2 at 2.26, 1 at 2.31 and 1 at 2.41 Å). O3 has 5 Sm (3 at 2.30 to 2.36, 1 at 2.65 and 1 at 3.11 Å). O4 has 4 Sm (1 at 2.25, 1 at 2.28 and 2 at 2.30 Å). O5 has 5 Sm (1 at 2.32, 2 at 2.46 and 2 at 2.53 Å). The shortest Sm–Sm distance is 3.31 Å.", "Formation energy: −3.543 eV per atom, from rhombohedral Sm (space group R-3m) and O₂ molecules.", "Magnetism: no moments survive from a start with parallel spins. Sm's 4f moment is left out, since its 4f electrons are held in the core.", "Band gap (vdW-DF-cx): 3.78 eV, indirect, from a point near k = (0, 0.52, 0) to the zone-boundary point k = (1, 0, 0). The least direct gap is 3.91 eV, at a point near k = (0.87, 0, −0.06). Here k is in the reciprocal axes of the conventional cell."]}, "run_times": {"this_calculation": ["VASP, vdW-DF-cx single point, 2 runs (15 atoms): 42 s (25 k-points, spin-polarised, light settings) and 71 s (108 k-points) on 32 vCPUs (AMD EPYC).", "The learned potential PET-OMat, finite-difference Hessian to precondition DFT's relaxation (15 atoms): 10 s on 4 vCPUs (Intel Xeon).", "VASP, vdW-DF-cx relaxation (15 atoms, 25 k-points, 3 steps): 84 s on 32 vCPUs (Intel Xeon).", "VASP, vdW-DF-cx single point with band energies (15 atoms, 60 k-points, bands at 129 k-points): 1.8 min on 32 vCPUs (AMD EPYC).", "Together these used 2.7 vCPU-hours."]}}